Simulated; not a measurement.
{"formula": "BaFe4InO7", "space_group": "P2_1", "property": "electric field gradients and quadrupole couplings", "method": {"name": "r²SCAN+U (U = 2.5 eV on Fe)", "program": "dft", "known_error": "In our tests on 74 crystals, none a known magnet or with a U, 83 quadrupole couplings lay typically 10% from the measured ones, but small ones can be far off, and in four salts with nearly degenerate d orbitals Fe's Mössbauer splittings were mostly 1.6 to 3 times too large."}, "notes": ["The gradients are for atoms at rest. Vzz is the tensor's principal value of largest size. A coupling is the size of eQVzz/h, for the isotope's tabulated quadrupole moment Q (Stone, IAEA, INDC(NDS)-0833, 2021). A site's number counts its element's sites in the structure's order.", "Spin–orbit coupling is left out, which can move the gradients at and beside In. In our tests it moved some heavy elements' by next to nothing, and Bi's in Bi₂Se₃ by over half.", "The gradients are those of the magnetic state, whose order, uneven filling of the orbitals or slight distortion can give a site a gradient or an asymmetry that the structure's symmetry forbids. Where it makes a site's atoms differ, the largest is given. An NQR line leaves out the hyperfine field of that order, which would split it.", "The remaining notes are on the crystal's structure and ground state.", "In our tests on oxides, the gap in r²SCAN with a U missed measured ones by 0.5 eV on average, and was about as often too wide as too narrow.", "r²SCAN+U can choose the wrong magnetic order, or give one to a crystal that really has none.", "With a U, an order of the d orbitals can distort a crystal far more than it really does."], "caution": "Some of these results are doubtful; see the notes after them.", "values": {"sites": {"Ba": {"Vzz_1e21_V_per_m2": -5.5, "asymmetry": 0.65, "isotope": "137Ba", "quadrupole_coupling_size_MHz": 31.4, "highest_NQR_line_MHz": 16.8}, "Fe1": {"Vzz_1e21_V_per_m2": -11.8, "asymmetry": 0.83}, "Fe2": {"Vzz_1e21_V_per_m2": 13.9, "asymmetry": 0.63}, "Fe3": {"Vzz_1e21_V_per_m2": 1.95, "asymmetry": 0.88}, "Fe4": {"Vzz_1e21_V_per_m2": 13.3, "asymmetry": 0.19}, "In": {"Vzz_1e21_V_per_m2": 2.77, "asymmetry": 0.32, "Vzz_axis": "at 78° to its shortest bond (to O)", "isotope": "115In", "quadrupole_coupling_size_MHz": 51.8, "highest_NQR_line_MHz": 8.56}, "O1": {"Vzz_1e21_V_per_m2": -3.33, "asymmetry": 0.92, "isotope": "17O", "quadrupole_coupling_size_MHz": 2.06, "highest_NQR_line_MHz": 0.553}, "O2": {"Vzz_1e21_V_per_m2": 3.79, "asymmetry": 0.73, "isotope": "17O", "quadrupole_coupling_size_MHz": 2.35, "highest_NQR_line_MHz": 0.65}, "O3": {"Vzz_1e21_V_per_m2": -3.69, "asymmetry": 0.73, "isotope": "17O", "quadrupole_coupling_size_MHz": 2.29, "highest_NQR_line_MHz": 0.632}, "O4": {"Vzz_1e21_V_per_m2": 3.43, "asymmetry": 0.99, "isotope": "17O", "quadrupole_coupling_size_MHz": 2.12, "highest_NQR_line_MHz": 0.563}, "O5": {"Vzz_1e21_V_per_m2": 1.78, "asymmetry": 0.39, "isotope": "17O", "quadrupole_coupling_size_MHz": 1.1, "highest_NQR_line_MHz": 0.321}, "O6": {"Vzz_1e21_V_per_m2": 3.89, "asymmetry": 0.85, "isotope": "17O", "quadrupole_coupling_size_MHz": 2.41, "highest_NQR_line_MHz": 0.651}, "O7": {"Vzz_1e21_V_per_m2": -3.5, "asymmetry": 0.95, "isotope": "17O", "quadrupole_coupling_size_MHz": 2.17, "highest_NQR_line_MHz": 0.578}}}, "structure": {"cell": {"a": 6.211, "b": 8.991, "c": 6.247, "beta": 90.75}, "sites": [["Ba", "2a", 0.2363, 0, 0.271], ["Fe", "2a", 0.0023, 0.8733, 0.758], ["Fe", "2a", 0.2441, 0.6266, 0.9932], ["Fe", "2a", 0.2646, 0.6269, 0.5052], ["Fe", "2a", 0.4774, 0.8704, 0.7836], ["In", "2a", 0.2495, 0.2472, 0.7424], ["O", "2a", 0.0285, 0.7572, 0.4761], ["O", "2a", 0.0565, 0.2245, 0.0253], ["O", "2a", 0.2264, 0.4961, 0.7418], ["O", "2a", 0.2456, 0.0065, 0.7157], ["O", "2a", 0.2622, 0.5044, 0.2616], ["O", "2a", 0.4615, 0.7773, 0.0614], ["O", "2a", 0.4673, 0.2286, 0.466]], "relaxed_in": "r²SCAN+U (U = 2.5 eV on Fe)", "starting_structure": "a calculated one from the Materials Cloud three-dimensional crystals database, as copied in the data set Massive Atomic Diversity"}, "ground_state": {"method": "r²SCAN+U", "program": "dft", "energy_above_hull_meV_per_atom": 41, "magnetic_order": "ferrimagnetic"}, "notes_on_the_results": {"notes": ["By Löwdin's projections, In's p orbital along the axis of Vzz holds 0.41 electrons, and the two across it 0.42 each on average. These counts move charge from anions to cations, so they compare only between sites with like neighbours, and to about 0.03 electron. In our tests an imbalance of under 0.2 electron followed the gradient poorly.", "Where the asymmetry is near 1, Vzz's sign and axis say little.", "The remaining notes are on the crystal's structure and ground state.", "The crystal's relaxation began in space group F-43m with 13 atoms in the primitive cell, and didn't keep that symmetry.", "The lowest calculated mixture of competing phases rests on the fitted energy of Fe, with which that metal's compounds are usually off by 0.1 eV for each of its atoms, and seldom by over 0.3. Alloys and other metal-rich compounds of Fe are left out in r²SCAN+U, and one of them might lower the mixture.", "The electrons with a U may settle in several states, and this is the lowest that a search found in this cell."]}, "run_times": {"this_property": ["r²SCAN+U single point with electric field gradients (26 atoms, 108 k-points, spin-polarised): 83 s on 16 vCPUs (AMD EPYC).", "r²SCAN+U single point (26 atoms, 108 k-points, spin-polarised): 2.4 min on 16 vCPUs (AMD EPYC).", "Together these used 61 vCPU-minutes."]}}